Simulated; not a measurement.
{"formula": "AlF3", "space_group": "Cmmm", "property": "Bader charges", "method": {"name": "r²SCAN, with Bader's analysis of the density", "program": "our DFT code", "known_error": "In our tests on over 100 crystals, our DFT code's and VASP's mean charges of an element differed by 0.01 e in the median, and by about 0.3 e at most, in perchlorates, where our DFT code's match a calculation with all the electrons."}, "notes": ["A Bader charge is not an oxidation state: in a salt it's usually smaller, and in an alloy it also counts how the atoms share the space.", "Our own script averages the atoms' charges, and gives any maximum of the density on a bond between two like atoms of a non-metal or metalloid to those atoms.", "The remaining notes are on the crystal's structure and ground state.", "The gap of a halide in r²SCAN is typically 25 to 35% too narrow, by our tests."], "structure": {"cell": {"a": 5.273, "b": 10.473, "c": 3.597}, "sites": [["Al", "4i", 0, 0.1346, 0], ["F", "4e", 0.25, 0.25, 0], ["F", "4g", 0.2197, 0, 0], ["F", "4j", 0, 0.1383, 0.5]], "relaxed_in": "r²SCAN", "starting_structure": "a calculated one from the Materials Project"}, "values": {"mean_charges_e": {"Al": 2.65, "F": -0.88}, "mean_basin_volumes_Å3": {"Al": 3.0, "F": 14.2}}, "ground_state": {"method": "r²SCAN", "program": "our DFT code", "energy_above_hull_meV_per_atom": 50, "magnetic_order": "none"}, "notes_on_the_results": {"notes": ["The basins leave out 8% of the cell, where the density is under 0.001 electrons per bohr³.", "The remaining notes are on the crystal's structure and ground state.", "The crystal's relaxation began in space group P-1 with 8 atoms in the primitive cell, and ended within 0.03 Å of the higher symmetry of space group Cmmm.", "The crystal lies 50 meV per atom above another structure of this formula, a measured one (COD 1000467) in space group R-3c."]}, "run_times": {"this_property": ["Our DFT code, r²SCAN single point with Bader charges (8 atoms, 396 k-points): 9 s on 4 vCPUs (AMD EPYC)."]}}